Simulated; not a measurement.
{"formula": "BaHfWN4", "space_group": "P2_1/m", "property": "band gap under pressure", "method": {"name": "r²SCAN, from cells of slightly less and more volume with the shape and atoms relaxed, at 0 K", "program": "dft", "known_error": "In our tests of r²SCAN on nine mostly stiff crystals without moments, the gap's dE/d ln V was on average 1.0 eV from the measured one and its dE/dP 7 meV per GPa, though a soft crystal's error per GPa can be many times that."}, "notes": ["The slopes leave out spin–orbit coupling, which can change them.", "The remaining notes are on the crystal's structure and ground state.", "The gap in r²SCAN is typically 20 to 30% too narrow, by our tests."], "caution": "Some of these results are doubtful; see the notes after them.", "structure": {"cell": {"a": 5.732, "b": 5.887, "c": 7.403, "beta": 108.99}, "sites": [["Ba", "2e", 0.2188, 0.25, 0.4399], ["Hf", "2e", 0.3211, 0.25, 0.9681], ["W", "2e", 0.7738, 0.25, 0.8477], ["N", "2e", 0.0061, 0.25, 0.0779], ["N", "2e", 0.975, 0.25, 0.6949], ["N", "4f", 0.4579, 0.5124, 0.1746]], "relaxed_in": "r²SCAN", "starting_structure": "a calculated one from the Alexandria database"}, "values": {"gap_slope_with_pressure_meV_per_GPa": -0.4, "gap_slope_with_log_volume_eV": 0.03, "least_direct_gap_slope_with_log_volume_eV": null, "hydrostatic_bulk_modulus_GPa": 73.1}, "ground_state": {"method": "r²SCAN", "program": "dft", "energy_above_hull_meV_per_atom": 72, "band_gap_eV": 2.39, "band_gap_with_spin_orbit_eV": 2.39, "magnetic_order": "none"}, "notes_on_the_results": {"notes": ["With 2% less and more volume (steps of 0.02 in ln V), and the shape and atoms relaxed, the pressure changes by +1.53 and −1.39 GPa, which is a bulk modulus of 73.1 GPa. Each 1% of volume changes a by 0.26%, b by 0.45% and c by 0.14%, and the angles too.", "The r²SCAN gap changes by +2 meV when squeezed and by +3 meV when stretched, so dE/d ln V is 0.03 eV and dE/dP is −0.4 meV per GPa. The two sides differ, so that slope is rough.", "The least direct gap changes by −2 meV when squeezed and by +10 meV when stretched. Those make no single slope. The squeezed side alone gives a dE/d ln V of 0.08 eV and the stretched side 0.50, and neither counts as a result.", "A slope of under 1 eV in the volume is within the method's error, so even its sign is unsure."]}, "run_times": {"this_property": ["r²SCAN relaxation in a fixed cell, 7 runs (14 atoms, 160 k-points): from 13 s (4 steps) to 47 s (7 steps) on 16 vCPUs, summing to 3.2 min.", "r²SCAN single point with band energies, 3 runs (14 atoms): from 42 s (48 k-points, bands at 46 k-points) to 43 s (40 k-points, bands at 49 k-points) on 4 vCPUs (Intel Xeon), summing to 2.1 min.", "Together these used 60 vCPU-minutes."]}}